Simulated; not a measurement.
{"formula": "WO3", "space_group": "P2_1/c", "property": "point defect", "of": {"defect": "Si on O's site", "site": ["O", "4e", 0.2482, 0.1849, 0.4941]}, "method": {"name": "DD-RSH-CAM supercell at one k-point, with the atoms relaxed from where r²SCAN left them after a search in PBEsol, and corrected for its size", "program": "VASP 6.6.1, with our DFT code for the band gap and the permittivities, and pydefect 0.10.1 for the correction", "known_error": "This sort of defect wasn't checked systematically, but donors' levels deeper than 0.1 eV were 0.4 eV from measured ones on average, and anion vacancies' 0.2 eV; those tests had no relaxation in the hybrid. This method failed a later check on impurities of many sorts, though it would have passed without the cases in Ge. It missed 6 of 24 measured levels, and we allowed at most a fifth. With each missed one put at a band edge, it was off by 19% of the gap on average, and a guess of mid-gap by 28%. That leaves out 82 more, which it hadn't settled or hadn't been run for. Of the 17 in hosts other than Ge it missed 3, and was off by 14%, against that guess's 25%."}, "notes": ["VASP then relaxed the perfect cell and four of the defect's structures in DD-RSH-CAM, on the same lattice. The perfect cell's atoms moved by up to 0.13 Å, which gained 0.68 eV, and the defect's structures were given the same moves beforehand. The valence-band top is the perfect cell's highest level, moved by r²SCAN's step from its k-point to the true top. The gap of 3.98 eV is DD-RSH-CAM's by our DFT code on r²SCAN's structure, plus the 0.04 eV by which relaxing widened it at the cell's k-point. These values leave out spin–orbit coupling, which narrows the ground state's gap by 0.02 eV. DD-RSH-CAM's share of exact exchange falls from 100% at short range to 19% at long range, which is the inverse of the crystal's electronic permittivity, and is half way between at 0.4 Å. Where a band edge is made of d levels whose shell isn't full, DD-RSH-CAM's gap can be far too wide: by 1 to 3 eV in the monoxides from MnO to NiO (Liu et al., 2020, J. Phys.: Condens. Matter 32, 015502). In our tests it is 0.7 eV too wide in TiO₂, whose shell is empty, and in LiCoO₂, whose cobalt has no moment, it is 6.5 eV where HSE06 gives 4.2.", "The remaining notes are on the crystal's structure and ground state.", "The gap in r²SCAN is typically 20 to 30% too narrow, by our tests."], "caution": "Some of these results are doubtful; see the notes after them.", "values": {"stable_charges": null, "transition_levels": null}, "structure": {"cell": {"a": 5.285, "b": 5.193, "c": 7.742, "beta": 91.37}, "sites": [["W", "4e", 0.2458, 0.2351, 0.2139], ["O", "4e", 0.0395, 0.5372, 0.2827], ["O", "4e", 0.2482, 0.1849, 0.4941], ["O", "4e", 0.4687, 0.5315, 0.7173]], "relaxed_in": "r²SCAN", "starting_structure": "a calculated one from the Materials Project"}, "ground_state": {"method": "r²SCAN", "program": "our DFT code", "energy_above_hull_meV_per_atom": 0, "magnetic_order": "none"}, "notes_on_the_results": {"notes": ["Charges from +4 to −2 were calculated, in a supercell of 64 atoms whose images lie 10.4 Å apart. There, at one mean-value k-point, away from Γ, VASP relaxed 124 defect structures with PBEsol, and then, with r²SCAN, the best at each charge that the defect held. A relaxation stops, often at its first step in the second functional, once it is predicted to gain under 4 meV more in the first or 8 meV in the second, and that gain is counted. One that runs out of steps may have up to 50 meV left. The size correction (after Kumagai and Oba) uses a static permittivity of 10 to 60 by axis. Each of three sites of O had its own search through the charges. The numbers here are for the site O2, on which the defect costs least in PBEsol at a charge of −2.", "The defect's levels aren't settled, since at a charge of +4, +2 and 0 the whole cell rearranged. Started from the same rearrangement, the perfect supercell gains nothing that matters in PBEsol, so the rearrangement is the defect's own, and reaches too far for this cell. The study goes on without counting those runs of the defect, so none of the numbers below is settled. That leaves no calculated state at a charge of 0, though one there may be stable. It may lie far lower, so any formation energy below may be far too high, and any charge beyond those that were calculated is a guess.", "As the Fermi level rises through the gap, the defect's charge goes from +4 to +3, then +2, then +1, then 0. (+4/+3) lies 2.99 eV above the valence-band top and 0.99 eV below the conduction-band bottom. (+3/+2) isn't settled: at a charge of +2, a state that holds its electron may be missing. (+2/+1) isn't settled: at a charge of +2, a state that holds its electron may be missing. (+1/0) isn't settled: at a charge of +1, a further electron may well be held like the one before it, but this method can't show by how much. It isn't known whether the defect can turn negative.", "Counting from the valence-band top, the study from r²SCAN's energies, in HSE06's gap of 3.1 eV, has (+4/+3) not settled; (+3/+2) not settled; (+2/+1) not settled; (+1/0) not settled.", "At a charge of +3, with one unpaired electron and 71% of the atoms' spin on six W, it has 3 O at 1.61 to 1.67 Å, where O had 1 W at 1.73 Å (of which 1 W is now 2.51 Å away), and lies 1.4 Å off the site, and 2 O atoms have moved 0.6 to 0.7 Å towards the defect's site. At a charge of +4, it has 3 O at 1.60 to 1.68 Å, where O had 1 W at 1.73 Å (of which 1 W is now 2.52 Å away), and lies 1.4 Å off the site, and one O atom has moved 0.7 Å towards the defect's site.", "The defect's own relaxation in DD-RSH-CAM gained 0.40 eV at +4, 0.42 eV at +3 and 0.22 eV at +2.", "At a charge of +3 the defect can capture a hole from the valence-band top, which frees 2.99 eV. Its luminescence isn't settled, since its levels aren't, so these numbers are only for information. The atoms then move, by 3.4 amu^½ Å in mass-weighted distance, and give 0.45 eV to phonons, so the emission peaks at 2.54 eV. Of that relaxation, 0.25 eV is the correction for the cell's size, mostly for the ions' polarisation beyond it. The motion and its forces are only those within the cell. By the forces that set off that motion, the phonons' mean energy is 59 meV, and so the Huang–Rhys factor is 7.7. That makes the band 0.38 eV wide at half its height in the cold, and 0.43 eV at 300 K. The two states' parabolas cross 3.6 eV up, which is the classical barrier to capture without light. Any error in DD-RSH-CAM's gap passes into these energies.", "At a charge of +4, +2 and 0 at least one starting structure didn't settle, or rearranged the whole cell, and is left out.", "The levels on the other sites are only for information, and are from r²SCAN's energies, counted from HSE06's valence-band top. On O3 it costs 0.25 eV less in mid-gap, and has (+4/+3) not settled; (+3/+2) not settled; (+2/+1) not settled; (+1/0) not settled. On O1 it costs 0.22 eV less in mid-gap, and has (+4/+3) not settled; (+3/+2) not settled; (+2/+1) not settled; (+1/0) not settled. So a lower state on another site may have been missed.", "These further numbers aren't settled. Another state at a charge of +4 isn't counted, since the whole cell rearranged before the hybrid's own relaxation. If it is counted, then by DD-RSH-CAM's own states, at +4, +3 and +2, (+4/+3) lies 0.33 eV below the conduction-band bottom, and (+3/+2) lies 1.68 eV inside the conduction band.", "No charge more positive than +4 was calculated, though it may reach one, so a level may be missing. Only the nearest neighbours are listed, so longer bonds may be left out. An element's sites are numbered in the order in which the structure lists them.", "No functional gave this defect settled charges or levels, so there are none to compare."]}, "run_times": {"this_property": ["Our DFT code, r²SCAN DFPT permittivity and Born charges with their ground state (16 atoms, 72 k-points, further k-points of its own for the field's response): 39 s on 16 vCPUs (Intel Xeon).", "Our DFT code, RPA@r²SCAN dielectric matrix at one q-point with its ground state (16 atoms, 4 k-points, 886 empty bands, 150 eV screening cutoff): 13 s on 16 vCPUs (AMD EPYC).", "Our DFT code, DD-RSH-CAM single point (16 atoms, 48 k-points): 74 s on 16 vCPUs (Intel Xeon).", "Our DFT code, DD-RSH-CAM's screened stand-in single point with band energies (16 atoms, 48 k-points, bands at 4 k-points): 93 s on 16 vCPUs (AMD EPYC).", "Our DFT code, r²SCAN single point (16 atoms, 48 k-points): 5 s on 4 vCPUs (AMD EPYC).", "Our DFT code, HSE06 single point with band energies (16 atoms, 48 k-points, bands at 4 k-points): 72 s on 16 vCPUs (Intel Xeon).", "Our DFT code, r²SCAN single point with band energies (16 atoms, 96 k-points, bands at 4 k-points): 7 s on 4 vCPUs (AMD EPYC).", "Our DFT code, r²SCAN DFPT Γ-point phonons, permittivity and Born charges with their ground state (16 atoms, 72 k-points, further k-points of its own for the field's response): 84 s on 16 vCPUs (Intel Xeon).", "pydefect, finite-size charge corrections, 110 runs: 1 to 3 s each on 4 vCPUs, summing to 3.8 min.", "Its runs, timed or not, include those on the perfect crystal, and the semilocal search for the defect's structures."]}}